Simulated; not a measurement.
{"formula": "RbC8", "space_group": "Fddd", "property": "relaxed structure and ground state", "method": {"name": "PBEsol", "program": "dft", "in_general": "The crystal is relaxed with density functional theory in a plane-wave PAW code, using PBEsol, a GGA functional, with spin. DFT starts from a learned potential's guess (PET-MAD or PET-OMat) where that lies near the starting structure, and from the starting structure too where the guess goes far. A few collinear magnetic orders are tried wherever a moment survives, and the relaxation keeps the starting symmetry unless such an order lowers it. All this is at 0 K, for perfectly ordered crystals, without zero-point energy, spin–orbit coupling, a Hubbard U or long-range dispersion forces."}, "values": {"volume_Å3_per_atom": 13.15, "density_g_per_cm3": 2.55, "formation_energy_eV_per_atom": -0.061, "band_gap_eV": 0.0, "magnetic_order": "none"}, "structure": {"origin_choice": 2, "cell": {"a": 4.954, "b": 8.581, "c": 22.267}, "sites": [["Rb", "8a", 0.125, 0.125, 0.125], ["C", "32h", 0.125, 0.2917, 0], ["C", "32h", 0.125, 0.2917, 0.5012]], "relaxed_in": "PBEsol", "starting_structure": "a calculated one from the Alexandria database", "before_relaxation": {"space_group": "Fddd", "origin_choice": 2, "cell": {"a": 4.96, "b": 8.593, "c": 22.802}, "sites": [["Rb", "8a", 0.125, 0.125, 0.125], ["C", "32h", 0.125, 0.2916, 0], ["C", "32h", 0.1249, 0.2917, 0.501]]}}, "notes_on_the_results": {"notes": ["Relaxed RbC₈: space group Fddd, 18 atoms in the primitive cell, 13.15 Å³ per atom, 2.55 g/cm³", "Neighbours: Rb has 12 C (8 at 3.13 and 4 at 3.15 Å). C1 has 3 C at 1.43 Å and 2 Rb at 3.13 Å. C2 has 3 C at 1.43 Å and 1 Rb at 3.15 Å.", "Formation energy: −0.061 eV per atom, from bcc Rb (space group Im-3m) and graphite (space group P6_3/mmc).", "Magnetism: no moments survive from a start with parallel spins.", "Band gap (PBEsol): none, so it is a metal. The density of states at the Fermi level, averaged over about 0.1 eV, is 0.21 per eV per atom."]}, "run_times": {"this_calculation": ["The learned potential PET-MAD, first guess at the structure, which DFT may not use (18 atoms): 13 s on 4 vCPUs (AMD EPYC).", "PBEsol single point, 4 runs (18 atoms): from 8 s (160 k-points, light settings) to 13 s (400 k-points) on 4 vCPUs (AMD EPYC), summing to 42 s.", "PBEsol relaxation (18 atoms, 243 k-points, 6 steps): 12 s on 16 vCPUs (AMD EPYC).", "PBEsol single point with band energies (18 atoms, 225 k-points, bands at 176 k-points): 12 s on 16 vCPUs (Intel Xeon).", "Together these used 10 vCPU-minutes."]}}